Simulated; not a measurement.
{"property": "how strain changes a hop's barrier", "host": "rock-salt ZrN", "formula": "ZrN", "defect": "F on a site of N paired with a vacancy of N", "symbol": "F_N–v_N", "method": "Plane-wave PAW DFT, in a supercell of 128 sites with 4×4×4 k-points, Methfessel–Paxton smearing of 0.2 eV and the defect's own symmetry, at 0 K and without vibrations, dispersion or spin–orbit coupling. The starts are the lowest form and the highest saddle of the lowest path for long-range travel that a search with elastic bands had found in r²SCAN, without strain and with an older build. That path keeps the vacancy within 4.6 Å of the guest. PBEsol relaxed the atoms to 0.005 eV/Å without strain, and to 0.01 at each strain of the series. The saddle, to twice those forces, came from a minimum-mode search on 2×2×2 k-points that tested its curvature and order once but not its ends, and was mostly followed by relaxations across that mode and our own Newton steps along it. r²SCAN and RPBE each moved the atoms again, without strain. Each method has its own lattice and elastic constants, and its cutoff's middle is 510 eV in PBEsol, 570 eV in r²SCAN and 510 eV in RPBE. Each relaxed cell was searched for lower electronic states of that symmetry. A strained one starts from the unstrained structure and magnetic order, so another form may come lower under strain. Dipoles come from the stress less the perfect supercell's, averaged over the defect's own symmetry.", "known_error": "This kind missed its check against measurements. The main methods missed five measured migration volumes, all small and four of them in metals, by 93% of their mean size on average, and one in its sign. PBEsol came within 15% on average of ten activation volumes of diffusion in Cu, Ag, Au and Al, but those are mostly the vacancy's formation. Five interstitials' anisotropies at rest in bcc metals came within 4% on average, though four were measured only as one range. No compound or saddle's anisotropy was checked. The k-mesh suits the barrier and the migration volume, in which its error mostly cancels, but is coarse for each state's own relaxation volume and dipole. ", "definitions": "Strain and stress are positive in tension. The conventional cell's a lies along x and its b in the plane of x and y, and tensors are listed as xx, yy, zz, yz, xz and xy. The elastic dipole is minus the formation energy's slope in the strain, with the atoms' chemical potentials fixed. The relaxation volume is that energy's slope in the pressure, where 1 Å³ is 6.24 meV/GPa. It's the crystal's change of volume at a fixed number of sites. An atom's listed neighbours are only its nearest, and may leave out bonds that are over about a tenth longer. So these volumes and the series leave out the new site that a vacancy's atom may take elsewhere, which its formation volume and enthalpy would include. The barrier is the saddle's energy over the lowest form's, which needn't lie beside it, and leaves out the defect's formation. The migration dipole is the saddle's less the mean over the lowest form's orientations, and a positive migration volume means that pressure raises the barrier. Under biaxial strain the crystal is a film on the named plane with a free face, and under uniaxial stress a bar along the named direction with free sides, both by linear elasticity. Slopes are for the printed orientation under each equivalent plane or direction. The series takes at each sign the one that lowers the energy most, as if the defect could turn, and does so for the form and the saddle separately, so it gives the easiest copy of this hop, which needn't be enough for long-range travel. The barrier's slopes hold only while a strain splits the lowest form's orientations by less than kT.", "notes": ["The series changes the barrier by more than the margin at which the search met another form. No such rival was strained, so at the larger strains this needn't be the barrier to travel."], "host_crystal": {"space_group": "Fm-3m", "a_b_c_Å": {"PBEsol": [4.552, 4.552, 4.552], "r²SCAN": [4.586, 4.586, 4.586], "RPBE": [4.619, 4.619, 4.619]}, "volume_per_atom_Å3": {"PBEsol": 11.79, "r²SCAN": 12.06, "RPBE": 12.32}, "bulk_modulus_GPa": {"PBEsol": 269, "r²SCAN": 262, "RPBE": 237}, "elastic_constants_in_PBEsol_GPa": {"C11": 582, "C12": 112, "C44": 124}}, "lowest_form": {"structure_in_PBEsol": {"point_group_within_0.04_Å": "mm2", "in_words": "One F has 6 Zr at 2.40 to 2.45 Å, and lies on a site of N, which in the perfect crystal has 6 neighbours at a mean 2.28 Å. A site of N, which in the perfect crystal has 6 neighbours at a mean 2.28 Å, is empty, with 6 Zr at 2.32 to 2.35 Å from its middle.", "nearest_atoms_Å": ["F -1.16 -1.16 0.00", "Zr 1.15 1.15 -2.32", "Zr 1.15 1.15 2.32", "Zr -1.16 1.29 0.00", "Zr 1.29 -1.16 0.00", "Zr 1.17 3.50 0.00", "Zr 3.50 1.17 0.00", "Zr -1.11 -3.56 0.00", "Zr -3.56 -1.11 0.00", "Zr -1.12 -1.12 -2.43", "Zr -1.12 -1.12 2.43"]}, "Bader_charges_and_volumes_in_PBEsol": "F -0.92 e and 10.4 Å³; the perfect host's N -1.87 e and 12.0 Å³; the perfect host's Zr +1.87 e and 11.6 Å³", "elastic_dipole_eV": {"PBEsol": [6.9, 6.9, 5.0, 0.0, 0.0, -0.4], "r²SCAN": [7.4, 7.4, 5.2, 0.0, 0.0, 0.1], "RPBE": [8.4, 8.4, 6.4, 0.0, 0.0, -0.2]}, "relaxation_volume_Å3": {"PBEsol": 3.7, "r²SCAN": 4.0, "RPBE": 5.2}}, "saddle": {"structure_in_PBEsol": {"point_group_within_0.04_Å": "1", "in_words": "One F has 3 Zr at 2.27 to 2.31 Å, 1 Zr at 2.50 Å and 1 N at 2.54 Å, and lies 0.32 Å from a site of N, which in the perfect crystal has 6 neighbours at a mean 2.28 Å. One N lies between the sites, with 3 Zr at 1.96 to 2.05 Å. A site of N, which in the perfect crystal has 6 neighbours at a mean 2.28 Å, is empty, with 6 Zr at 2.32 to 2.44 Å from its middle. A site of N, which in the perfect crystal has 6 neighbours at a mean 2.28 Å, is empty, with 6 Zr at 2.25 to 2.37 Å from its middle.", "nearest_atoms_Å": ["F -1.69 0.85 -1.07", "N 0.10 0.03 0.55", "Zr 0.99 0.78 -1.04", "Zr -1.56 0.68 1.57", "Zr 0.81 -1.64 1.49", "Zr -1.46 -1.63 -0.80", "Zr -3.94 0.68 -0.87", "Zr -1.47 0.69 -3.33", "Zr -1.48 3.14 -0.89", "Zr 0.79 3.01 1.38", "Zr 0.79 -1.57 -3.21", "Zr 0.80 -3.91 -0.87", "Zr 3.14 0.69 1.40", "Zr 3.16 -1.60 -0.89", "Zr 0.81 0.70 3.77"]}, "Bader_charges_and_volumes_in_PBEsol": "F -0.89 e and 10.0 Å³; N -1.67 e and 12.5 Å³", "elastic_dipole_eV": {"PBEsol": [16.8, 12.8, 21.0, -4.7, -3.9, 0.1], "r²SCAN": [17.7, 12.0, 21.5, -4.2, -3.5, 0.1], "RPBE": [18.0, 13.6, 21.2, -4.1, -3.3, 0.3]}, "relaxation_volume_Å3": {"PBEsol": 10.1, "r²SCAN": 10.4, "RPBE": 11.9}}, "hop": {"largest_moves_between_its_ends": "N by (-1.1, -1.0, -1.3) Å", "barrier_eV": {"PBEsol": 2.59, "r²SCAN": 2.5, "RPBE": 2.27}, "migration_dipole_eV": {"PBEsol": [10.5, 6.6, 14.7, -4.7, -3.9, 0.1], "r²SCAN": [11.1, 5.4, 14.8, -4.2, -3.5, 0.1], "RPBE": [10.3, 5.9, 13.5, -4.1, -3.3, 0.3]}, "migration_volume_Å3": {"PBEsol": 6.3, "r²SCAN": 6.4, "RPBE": 6.7}, "slopes_of_the_barrier": {"meV_per_%_of_biaxial_strain": {"(0 0 1)": {"PBEsol": -114, "r²SCAN": -101, "RPBE": -103}, "(0 1 0)": {"PBEsol": -227, "r²SCAN": -236, "RPBE": -213}, "(1 0 0)": {"PBEsol": -172, "r²SCAN": -155, "RPBE": -149}}, "meV_per_%_of_strain_under_uniaxial_stress": {"[1 0 0]": {"PBEsol": -71, "r²SCAN": -75, "RPBE": -69}, "[0 1 0]": {"PBEsol": -25, "r²SCAN": -8, "RPBE": -16}, "[0 0 1]": {"PBEsol": -120, "r²SCAN": -120, "RPBE": -106}}}, "classical_rates_with_an_assumed_prefactor_of_1e13_per_s": {"at_400_°C": {"log10_of_hops_per_s": {"PBEsol": -6.4, "r²SCAN": -5.7, "RPBE": -4.0}, "factor_at_1_GPa_of_pressure": {"PBEsol": 0.51, "r²SCAN": 0.5, "RPBE": 0.49}, "range_of_the_methods_in_decades": 2.4}}}, "agreement_of_the_methods": "Each of the defect's volumes and slopes has 3 methods. Of the 9 that aren't close to zero, they agree on every sign, and their range is a median 11% of the largest size.", "series_in_PBEsol": {"hydrostatic_pressure": {"volume_change_%": [-1.5, 0.0, 1.5], "pressure_GPa": [4.17, 0.0, -3.89], "lowest_form": {"mean_distance_from_F_to_its_6_nearest_Zr_Å": [2.408, 2.428, 2.447], "mean_distance_from_an_empty_site_of_N_to_its_neighbours_Å": [2.312, 2.329, 2.347]}, "saddle": {"mean_distance_from_F_to_its_4_nearest_Zr_Å": [2.325, 2.341, 2.357], "mean_distance_from_an_empty_site_of_N_to_its_neighbours_less_any_that_has_left_its_site_Å": [2.334, 2.349, 2.365]}, "barrier_eV": [2.746, 2.585, 2.428]}, "biaxial_strain_on_(0 0 1)_unless_another_is_named": {"strain_%": [-2.0, -1.0, 0.0, 1.0, 2.0], "stress_GPa": [-14.84, -6.95, 0.0, 6.1, 11.43], "volume_change_per_unit_strain": 1.61, "lowest_form": {"plane": ["(0 1 0)", "(0 1 0)", null, "(0 0 1)", "(0 0 1)"], "mean_distance_from_F_to_its_6_nearest_Zr_Å": [2.388, 2.407, 2.428, 2.45, 2.474], "mean_distance_from_an_empty_site_of_N_to_its_neighbours_Å": [2.291, 2.31, 2.329, 2.348, 2.367]}, "saddle": {"plane": ["(0 0 1)", "(0 0 1)", null, "(0 1 0)", "(0 1 0)"], "mean_distance_from_F_to_its_4_nearest_Zr_Å": [2.288, 2.314, 2.341, 2.336, 2.333], "mean_distance_from_an_empty_site_of_N_to_its_neighbours_less_any_that_has_left_its_site_Å": [2.316, 2.333, 2.349, 2.362, 2.376]}, "barrier_eV": [2.706, 2.678, 2.585, 2.357, 2.106]}, "uniaxial_stress_along_[1 0 0]_unless_another_is_named": {"strain_%": [-1.0, 0.0, 1.0], "stress_GPa": [-5.77, 0.0, 5.15], "volume_change_per_unit_strain": 0.68, "lowest_form": {"direction": ["[0 0 1]", null, "[1 0 0]"], "mean_distance_from_F_to_its_6_nearest_Zr_Å": [2.42, 2.428, 2.437], "mean_distance_from_an_empty_site_of_N_to_its_neighbours_Å": [2.321, 2.329, 2.337]}, "saddle": {"direction": ["[0 1 0]", null, "[0 0 1]"], "mean_distance_from_F_to_its_4_nearest_Zr_Å": [2.315, 2.341, 2.34], "mean_distance_from_an_empty_site_of_N_to_its_neighbours_less_any_that_has_left_its_site_Å": [2.34, 2.349, 2.356]}, "barrier_eV": [2.606, 2.585, 2.458]}}, "run_times": ["PBEsol relaxation and search for lower states of the perfect supercell, in the DFT code (128 atoms): 78 s on 32 vCPUs (AMD EPYC).", "PBEsol relaxation and search for lower states, in the DFT code (127 atoms): 558 s on 32 vCPUs (Intel Xeon).", "PBEsol relaxations and searches for lower states under strain of the perfect supercell, in the DFT code, 6 runs (128 atoms): 150 to 630 s each on 32 vCPUs (AMD EPYC, Intel Xeon).", "PBEsol relaxations and searches for lower states under strain, in the DFT code, 3 runs (127 atoms): 891 to 3,171 s each on 32 vCPUs (AMD EPYC, AMD EPYC 9755, Intel Xeon).", "PBEsol saddle search, in the DFT code (127 atoms): 289 s on 32 vCPUs (AMD EPYC).", "PBEsol saddle search and search for lower states, in the DFT code, in which at least one calculation stopped for want of memory (127 atoms): 1,881 s on 32 vCPUs (Intel Xeon).", "PBEsol saddle search and search for lower states, in the DFT code (127 atoms): 1,143 s on 32 vCPUs (AMD EPYC).", "PBEsol saddle searches and searches for lower states under strain, in the DFT code, in which at least one calculation stopped for want of memory, 3 runs (127 atoms): 840 to 1,526 s each on 32 vCPUs (Intel Xeon).", "PBEsol saddle searches and searches for lower states under strain, in the DFT code, 3 runs (127 atoms): 1,473 to 3,365 s each on 32 vCPUs (AMD EPYC, Intel Xeon).", "r²SCAN relaxation and search for lower states of the perfect supercell, in the DFT code (128 atoms): 92 s on 32 vCPUs (AMD EPYC).", "r²SCAN relaxation and search for lower states, in the DFT code (127 atoms): 2,710 s on 32 vCPUs (Intel Xeon).", "r²SCAN saddle search and search for lower states, in the DFT code, in which at least one calculation stopped for want of memory (127 atoms): 1,133 s on 32 vCPUs (Intel Xeon).", "r²SCAN saddle search and search for lower states, in the DFT code (127 atoms): 1,625 s on 32 vCPUs (AMD EPYC).", "RPBE relaxation and search for lower states of the perfect supercell, in the DFT code (128 atoms): 78 s on 32 vCPUs (Intel Xeon).", "RPBE relaxation and search for lower states, in the DFT code (127 atoms): 649 s on 32 vCPUs (Intel Xeon).", "RPBE saddle search and search for lower states, in the DFT code (127 atoms): 1,921 s on 32 vCPUs (Intel Xeon)."]}